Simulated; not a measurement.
{"formula": "Cu4MnS4", "space_group": "I-42m", "property": "band gap", "method": {"name": "HSE06, without phonons or spin–orbit coupling", "program": "dft", "known_error": "In our tests HSE06 and r²SCAN disagreed on which magnets are half-metals, as on Co₂MnSi and Co₂FeSi, and we have no test of one spin's gap against measurement."}, "notes": ["HSE06 exaggerates a metal's splitting of the spins, and can make a half-metal of one that really has no such gap, or no moments.", "The calculation keeps the crystal's symmetry, so it could miss a gap that needs orbitals or charges to order, or atoms to pair.", "The remaining notes are on the crystal's structure and ground state.", "r²SCAN can give a metal moments that are too large, or that the real one lacks, and can choose the wrong order."], "caution": "The crystal's structure or ground state is in some doubt; see the notes after the results.", "structure": {"cell": {"a": 5.347, "c": 10.594}, "sites": [["Cu", "4c", 0, 0.5, 0], ["Cu", "4e", 0, 0, 0.2545], ["Mn", "2a", 0, 0, 0], ["S", "8i", 0.2481, 0.2481, 0.126]], "relaxed_in": "r²SCAN", "starting_structure": "a calculated one, made by putting other elements into a structure from the Materials Project or the Crystallography Open Database and relaxing it with the learned potential PET-OMat"}, "values": {"band_gap_eV": 0.0, "gap_of_one_spin_eV": 2.98}, "ground_state": {"method": "r²SCAN", "program": "dft", "energy_above_hull_meV_per_atom": 16, "band_gap_eV": 0.0, "magnetic_order": "ferromagnetic"}, "notes_on_the_results": {"notes": ["It is a half-metal in HSE06: the minority spin has a gap of 2.98 eV, with the Fermi level about 0.3 eV above the gap's lower edge.", "In r²SCAN it is a half-metal too.", "The remaining notes are on the crystal's structure and ground state.", "The Mn ions lie on a symmetry axis and, by a rough count from the net moment, may have their d level partly filled. Uniform strains that split it led to no clearly lower state, but no run started from a Jahn–Teller distortion that alternates from ion to ion. So r²SCAN could have missed a gap that needs such a distortion, or an order of the orbitals or charges."]}, "run_times": {"this_property": ["HSE06 single point with band energies, 2 runs (9 atoms, 5×5×5 k-mesh, bands at 10 k-points, spin-polarised): 3.6 to 4.2 min each on 16 vCPUs (AMD EPYC).", "PBEsol+U single point, 2 runs (9 atoms, 16 k-points, spin-polarised): 5 to 8 s each on 4 vCPUs (Intel Xeon).", "PBEsol+U search for the lowest filling of the orbitals (9 atoms, 16 k-points, spin-polarised, light settings): 4 s on 4 vCPUs (Intel Xeon 6975P-C).", "Together these used 2.1 vCPU-hours."]}}